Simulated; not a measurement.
{"formula": "Mg2SiO4", "space_group": "Pnma", "property": "the gap in a hybrid whose share of exact exchange follows the crystal's screening", "method": {"name": "a dielectric-dependent hybrid, starting from the crystal as relaxed in r²SCAN", "program": "dft", "run_in": "DD-r²SCANH", "in_general": "DD-r²SCANH is r²SCAN with a share 1/ε∞ of exact exchange at every range. Elements beyond Ni bring spin–orbit coupling, except beside some lanthanides. Zero-point motion, narrowing wide gaps by up to 1 eV, is omitted. Allowing for both, over 39 solids (Riemelmoser et al., 2026, Nat. Commun. 17, 8323) its mean error was 0.1 eV for gaps under 4.5 eV and 0.4 above. HSE06 rivals it only below 2 eV. The DFT code gives the permittivity and the levels, and our own scripts find the band edges among them.", "caveats": ["This hybrid has no fitted number, but its authors chose r²SCAN as its base by agreement with measured band gaps, and this crystal may have been among those compared."]}, "notes": ["The DFT code calculated the crystal as relaxed in r²SCAN, with no atom moved, in the dielectric-dependent hybrid DD-r²SCANH, which here is r²SCAN with 36.7% exact exchange at every range."], "structure": {"cell": {"a": 10.183, "b": 5.974, "c": 4.752}, "sites": [["Mg", "4a", 0, 0, 0], ["Mg", "4c", 0.2233, 0.25, 0.4911], ["Si", "4c", 0.4062, 0.25, 0.9259], ["O", "4c", 0.0535, 0.25, 0.722], ["O", "4c", 0.4084, 0.25, 0.266], ["O", "8d", 0.163, 0.5326, 0.2765]], "relaxed_in": "r²SCAN", "starting_structure": "a measured one from the Crystallography Open Database"}, "values": {"band_gap_by_DD-r²SCANH_in_eV": 8.98, "excess_of_the_least_direct_gap_over_the_band_gap_by_DD-r²SCANH_in_eV": 0, "electronic_permittivity_by_r²SCAN": 2.72}, "notes_on_the_results": {"notes": ["That share is the inverse of the electronic permittivity, which by perturbation theory in r²SCAN is 2.72, the mean of the principal values 2.67, 2.72 and 2.78.", "Band gap in DD-r²SCANH, without spin–orbit coupling: 8.98 eV, direct, at Γ."]}, "run_times": {"this_calculation": ["r²SCAN DFPT permittivity and Born charges with their ground state (28 atoms, 36 k-points): 81 s on 16 vCPUs (AMD EPYC).", "r²SCAN-based global hybrid single point with band energies (28 atoms, 16 k-points, bands at 4 k-points): 74 s on 16 vCPUs (Intel Xeon).", "Together these used 41 vCPU-minutes."]}}